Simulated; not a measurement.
{"formula": "NiV2O6", "space_group": "C2/c", "property": "lattice thermal conductivity", "of": {"temperature_K": 300}, "method": {"name": "the phonons' Boltzmann equation with three-phonon, four-phonon and isotope scattering but none by spins, and wave-like tunnelling between branches, on forces from r²SCAN+U", "program": "The DFT code, phono3py 4.13 and FourPhonon 1.3, with our own scripts for the force constants", "known_error": "In our test of r²SCAN near 300 K on 44 crystals that are bonded in three dimensions, it lay typically 13% above single crystals' measured values and 50% above polycrystals', and one in ten was off by a factor of 2. None of those was a metal or a magnet, or held hydrogen."}, "notes": ["The crystal is taken as perfectly ordered, and any mixing of its elements on one kind of site, as in a solid solution, would usually lower the conductivity, and greatly if their masses differ widely.", "The conductivity is a mean over directions, for the perfect lattice as it is at 0 K, whether or not that survives to this temperature.", "The force constants were fitted to the forces in 78 randomly displaced supercells, with Born charges found by perturbation theory with PBEsol+U, on the crystal as relaxed in that, with a U of 6.2 eV on Ni and 2.4 eV on V.", "The forces are those of the ferromagnetic state that was calculated, at 0 K. Heat that the spins carry is left out, and so is their scattering of phonons. That scattering would lower the lattice's part, above all where the spins are disordered. In our test at 300 K, MnF₂, MnO and MnTe, and NiO and Fe₂O₃ with a U, came out at 0.7 to 1.4 times their measured conductivities, but Cr₂O₃ at 3.4 times.", "The strongest bonds set the cubic forces' share, which says little of a loosely held atom.", "The carriers' medians are weighted by the heat that each mode carries, and that of the free path needn't be the product of the other two. These medians follow whichever modes still carry the heat, so more scattering can raise them.", "Branches are counted from the lowest at each wavevector.", "The phonons' mesh has 350 wavevectors, and a listed mode's share of the heat is that of all its equivalent wavevectors together. The modes nearest Γ also stand for the longer waves that the mesh misses, so their shares, and those of the lowest frequencies, depend on the mesh. The four-phonon rates are sampled at random, so the lifetime and share of a mode that is scattered mostly that way can be far off.", "Tunnelling between branches is in the conductivity, and is left out of the shares of the heat and of the medians.", "An element's sites are numbered in the order in which the structure lists them.", "The heat capacity and the diffusivity too are the vibrations' alone.", "Wavevectors q are in the reciprocal axes of the conventional cell.", "The remaining notes are on the crystal's structure and ground state.", "In our tests on oxides of divalent Mn or Ni, the gap in r²SCAN with a U was mostly too narrow, by up to 1.8 eV.", "r²SCAN+U can choose the wrong magnetic order, or give one to a crystal that really has none."], "caution": "The crystal's structure or ground state is in some doubt; see the notes after the results.", "values": {"conductivity_W_per_m_K": 3.3, "conductivity_by_axis_W_per_m_K": {"a": 2.8, "b": 3.0, "c": 4.6}, "principal_conductivities_W_per_m_K": [2.4, 3.0, 4.6], "isotopically_pure_conductivity_W_per_m_K": 3.3, "conductivity_in_100_nm_grains_W_per_m_K": 2.8, "conductivity_by_axis_within_one_100_nm_grain_W_per_m_K": {"a": 2.4, "b": 2.4, "c": 4.0}, "frequency_below_which_heat_is_carried_in_100_nm_grains_cm-1": {"50%": 89, "90%": 568}, "percent_of_heat_by_the_lowest_three_branches_in_100_nm_grains": 47, "lattice_thermal_diffusivity_mm2_per_s": 1.4, "isochoric_heat_capacity_MJ_per_m3_K": 2.3, "heat_carriers": {"median_free_path_nm": 6.4, "median_speed_km_per_s": 2.7, "median_lifetime_ps": 3.0, "percent_of_heat_capacity_that_carries_half_the_heat": 2.5}, "frequency_below_which_heat_is_carried_cm-1": {"50%": 70, "90%": 341}, "percent_of_heat_by_frequency_cm-1": {"0 to 100": 60, "100 to 200": 22, "200 to 300": 6, "300 to 400": 2, "400 to 500": 0, "500 to 600": 1, "600 to 700": 1, "700 to 800": 4, "over 800": 3}, "percent_of_heat_by_branch": {"1": 22, "2": 20, "3": 13, "4": 3, "5": 4, "6": 3, "7 to 54": 34}, "modes_that_carry_the_most_heat": [{"branch": 1, "at": "q = (0, 0, 1/7)", "equivalent_wavevectors": 2, "frequency_cm-1": 26, "speed_km_per_s": 3.0, "lifetime_ps": 48, "percent_of_heat": 3.1}, {"branch": 3, "at": "q = (0, 1/5, 0)", "equivalent_wavevectors": 2, "frequency_cm-1": 38, "speed_km_per_s": 4.9, "lifetime_ps": 17, "percent_of_heat": 2.7}, {"branch": 1, "at": "q = (0, 1/5, 0)", "equivalent_wavevectors": 2, "frequency_cm-1": 21, "speed_km_per_s": 2.5, "lifetime_ps": 51, "percent_of_heat": 2.1}, {"branch": 2, "at": "q = (1/5, 1/5, 0)", "equivalent_wavevectors": 4, "frequency_cm-1": 33, "speed_km_per_s": 3.1, "lifetime_ps": 19, "percent_of_heat": 1.9}, {"branch": 1, "at": "q = (1/5, 1/5, 0)", "equivalent_wavevectors": 4, "frequency_cm-1": 29, "speed_km_per_s": 2.8, "lifetime_ps": 22, "percent_of_heat": 1.8}, {"branch": 1, "at": "q = (1/5, 0, 0)", "equivalent_wavevectors": 2, "frequency_cm-1": 23, "speed_km_per_s": 3.1, "lifetime_ps": 32, "percent_of_heat": 1.8}, {"branch": 2, "at": "q = (1/5, 1/5, −1/7)", "equivalent_wavevectors": 4, "frequency_cm-1": 37, "speed_km_per_s": 3.0, "lifetime_ps": 15, "percent_of_heat": 1.5}, {"branch": 3, "at": "q = (0, 1/5, 1/7)", "equivalent_wavevectors": 4, "frequency_cm-1": 60, "speed_km_per_s": 4.5, "lifetime_ps": 6.4, "percent_of_heat": 1.5}], "heat_capacity_weighted_anharmonic_linewidth_percent_of_frequency": 2.9, "cubic_forces_at_classical_thermal_displacements_percent_of_harmonic": 16, "four_phonon_percent_of_heat_carrying_phonons_scattering": 25, "tunnelling_percent_of_conductivity": 15}, "structure": {"cell": {"a": 9.902, "b": 8.893, "c": 5.742, "beta": 110.99}, "sites": [["Ni", "4e", 0, 0.0833, 0.25], ["V", "8f", 0.2039, 0.4078, 0.2427], ["O", "8f", 0.1138, 0.0809, 0.6392], ["O", "8f", 0.1386, 0.4896, 0.9436], ["O", "8f", 0.1466, 0.2331, 0.2248]], "relaxed_in": "r²SCAN+U (U = 2.4 eV on Ni and 1 eV on V)", "starting_structure": "a calculated one from the Materials Project"}, "ground_state": {"method": "r²SCAN+U", "program": "dft", "energy_above_hull_meV_per_atom": 1, "magnetic_order": "ferromagnetic", "kind_of_order_is_decided_in_this_method": false}, "notes_on_the_results": {"notes": ["The direction of the lowest principal value lies 5° from the normal to b and c.", "The conductivity would be 36% higher without four-phonon scattering, and 1% lower in the relaxation-time approximation.", "Our own correction for the longest sound waves, which phono3py's mesh samples poorly, gives 10% of the conductivity.", "The grains' walls are taken to scatter every phonon. The conductivity in grains includes 0.49 W/(m K) of tunnelling, which was calculated again with the walls' scattering added to the modes' widths. The values by axis within one grain include tunnelling.", "Tunnelling isn't calculated again for the mean values without four-phonon scattering and with one isotope of each element, but is held at 0.49 W/(m K).", "By the fitted force constants, the lowest optical mode at Γ is 79 cm⁻¹, with 81% of its kinetic energy on O (56% on O2 and 22% on O3) and 11% on Ni; and the lowest mode of the waves that double the cell, at the zone-boundary point q = (1, 0, 0), is 26 cm⁻¹, with 58% of its kinetic energy on O (31% on O3 and 22% on O2) and 42% on V. Under 40 cm⁻¹ the fit can be off by tens of cm⁻¹, and can hide a weak instability. A mode can be low because its atoms are heavy, so these shares needn't show which atom is held most loosely.", "A separate calculation of its harmonic spectrum, by frozen waves, found no imaginary mode at its own wavevectors.", "The remaining notes are on the crystal's structure and ground state.", "The magnetic order is undecided, since the lowest states are too close to rank with confidence.", "The gap depends on the order: in r²SCAN+U and on the same k-points, another state, with opposed spins and no net moment, has a gap that is 0.08 eV wider."]}, "run_times": {"this_property": ["Drawing of randomly displaced supercells: 2 s on 4 vCPUs (AMD EPYC).", "r²SCAN+U single point, 33 runs (spin-polarised): from 41 s (72 atoms, 4 k-points) to 6.5 min (90 atoms, 2×2×2 k-mesh) on 4 vCPUs, summing to 52 min.", "r²SCAN+U single point, 43 runs (spin-polarised): from 15 s (54 atoms, 2×2×2 k-mesh) to 74 s (90 atoms, 2×2×2 k-mesh) on 16 vCPUs, summing to 26 min.", "r²SCAN+U single point, 6 runs (spin-polarised): from 4 s (72 atoms, 2×2×2 k-mesh) to 5 s (90 atoms, 6 k-points) on one H100 GPU, summing to 25 s.", "PBEsol+U single point, 2 runs (18 atoms, spin-polarised): 11 s (36 k-points) and 36 s (168 k-points) on 4 vCPUs (Intel Xeon).", "PBEsol+U relaxation (18 atoms, 36 k-points, spin-polarised, 5 steps): 13 s on 4 vCPUs (AMD EPYC 9R45).", "PBEsol+U single point with band energies (18 atoms, 168 k-points, bands at 108 k-points, spin-polarised): 4 s on one H100 GPU.", "PBEsol+U single point with band energies (18 atoms, 168 k-points, bands at 45 k-points, spin-polarised): 56 s on 4 vCPUs (Intel Xeon Platinum 8488C).", "PBEsol+U DFPT permittivity and Born charges with their ground state (18 atoms, 60 k-points, 240-point k-mesh for the field's response in a reduced basis, spin-polarised): 3.7 min on one H100 GPU.", "phono3py and FourPhonon, phonon Boltzmann transport with three-phonon scattering and randomly sampled four-phonon processes, after a fit of force constants to given forces (18 atoms, 350 three-phonon q-points): 4.0 min on 16 vCPUs (Intel Xeon).", "Together these used 11 vCPU-hours and 4.2 min of an H100."]}}